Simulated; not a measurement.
{"formula": "Na2LaPaS4", "space_group": "P2/m", "property": "band gap", "method": {"name": "HSE06, without phonons or spin–orbit coupling", "program": "dft", "known_error": "In our tests HSE06 left no gap in two magnets that are measured to have one of about 1 eV or more."}, "notes": ["The calculation keeps the crystal's symmetry, so it could miss a gap that needs orbitals or charges to order, or atoms to pair.", "The remaining notes are on the crystal's structure and ground state.", "Few compounds of Pa have been made, so a missing competing phase is likelier than usual.", "A partly filled 5f shell has several states in r²SCAN, and a calculation can end in one that is up to 0.1 eV per atom above the lowest, with another gap and another ranking of the magnetic orders.", "r²SCAN puts the filled 5f levels of protactinium too high and the empty ones too low, which can close a gap.", "r²SCAN can give a metal moments that are too large, or that the real one lacks, and can choose the wrong order."], "caution": "The crystal's structure or ground state is in some doubt; see the notes after the results.", "structure": {"cell": {"a": 7.15, "b": 4.086, "c": 7.102, "beta": 109.56}, "sites": [["Na", "1a", 0, 0, 0], ["Na", "1e", 0.5, 0.5, 0], ["La", "1f", 0, 0.5, 0.5], ["Pa", "1g", 0.5, 0, 0.5], ["S", "2m", 0.2581, 0, 0.7397], ["S", "2n", 0.2637, 0.5, 0.2643]], "relaxed_in": "r²SCAN", "starting_structure": "a calculated one from the Alexandria database"}, "values": {"band_gap_eV": 0.0}, "ground_state": {"method": "r²SCAN", "program": "dft", "energy_above_hull_meV_per_atom": 49, "band_gap_eV": 0.0, "band_gap_with_spin_orbit_eV": 0.0, "magnetic_order": "antiferromagnetic"}, "notes_on_the_results": {"notes": ["The valence and conduction bands overlap, by at least 0.55 eV.", "The remaining notes are on the crystal's structure and ground state.", "The ground state's moments on protactinium are the spins alone, without the orbital moments that spin–orbit coupling brings. The real moments on protactinium, and their order, may be quite different, or they may vanish.", "Spin–orbit coupling takes the ground state's density of states at the Fermi level from 0.26 to 0.33 per eV per atom."]}, "run_times": {"this_property": ["HSE06 single point with band energies, 2 runs (16 atoms, 40 k-points, bands at 5 k-points, spin-polarised): 19 to 37 min each on 32 vCPUs (Intel Xeon).", "PBEsol+U single point, 3 runs (16 atoms, 6 k-points, spin-polarised): 10 s to 2.5 min each on 4 vCPUs (Intel Xeon), summing to 2.9 min.", "PBEsol+U search for the lowest filling of the orbitals (16 atoms, 6 k-points, spin-polarised, light settings): 24 s on 4 vCPUs (Intel Xeon).", "Together these used 30 vCPU-hours."]}}